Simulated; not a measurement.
{"formula": "Ca2MgIr3Si4", "space_group": "P-4m2", "property": "Bader charges", "method": {"name": "r²SCAN, with Bader's analysis of the density", "program": "our DFT code", "known_error": "In our tests on over 100 crystals, our DFT code's and VASP's mean charges of an element differed by 0.01 e in the median, and by about 0.3 e at most, in perchlorates, where our DFT code's match a calculation with all the electrons."}, "notes": ["Sites are numbered by element in the order of the structure's list, and are given only where an element's atoms differ by 0.05 e or more.", "A Bader charge is not an oxidation state: in a salt it's usually smaller, and in an alloy it also counts how the atoms share the space.", "Our own script averages the atoms' charges, and gives any maximum of the density on a bond between two like atoms of a non-metal or metalloid to those atoms.", "Electrons between the atoms, as in an electride, count as an atom's unless the density has a maximum there.", "The values leave out spin–orbit coupling."], "structure": {"cell": {"a": 4.113, "c": 10.29}, "sites": [["Ca", "2g", 0, 0.5, 0.2582], ["Mg", "1a", 0, 0, 0], ["Ir", "1b", 0.5, 0.5, 0], ["Ir", "2g", 0, 0.5, 0.6228], ["Si", "1c", 0.5, 0.5, 0.5], ["Si", "1d", 0, 0, 0.5], ["Si", "2g", 0, 0.5, 0.855]], "relaxed_in": "r²SCAN", "starting_structure": "a calculated one from the Alexandria database"}, "values": {"mean_charges_e": {"Ca": 1.41, "Mg": 1.58, "Ir": -2.13, "Si": 0.5}, "charges_of_unlike_sites_e": {"Ir1": -1.75, "Ir2": -2.31, "Si1": 1.21, "Si2": 1.28, "Si3": -0.26}, "mean_basin_volumes_Å3": {"Ca": 12.8, "Mg": 5.5, "Ir": 27.3, "Si": 15.3}}, "ground_state": {"method": "r²SCAN", "program": "our DFT code", "energy_above_hull_meV_per_atom": 115, "magnetic_order": "none"}, "run_times": {"this_property": ["Our DFT code, r²SCAN single point with Bader charges (10 atoms, 486 k-points): 29 s on 4 vCPUs (AMD EPYC)."]}}